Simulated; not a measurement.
{"formula": "Ba8Ti3Nb4O24", "space_group": "P3m1", "property": "band gap under pressure", "method": {"name": "r²SCAN, from cells of slightly less and more volume with the shape and atoms relaxed, at 0 K", "program": "dft", "known_error": "In our tests of r²SCAN on nine mostly stiff crystals without moments, the gap's dE/d ln V was on average 1.0 eV from the measured one and its dE/dP 7 meV per GPa, though a soft crystal's error per GPa can be many times that."}, "notes": ["The remaining notes are on the crystal's structure and ground state.", "The gap in r²SCAN is typically 20 to 30% too narrow, by our tests."], "caution": "Some of these results are doubtful; see the notes after them.", "structure": {"cell": {"a": 5.78, "c": 19.007}, "sites": [["Ba", "1a", 0, 0, 0], ["Ba", "1a", 0, 0, 0.2274], ["Ba", "1a", 0, 0, 0.5985], ["Ba", "1b", "1/3", "2/3", 0.0988], ["Ba", "1b", "1/3", "2/3", 0.4857], ["Ba", "1b", "1/3", "2/3", 0.7122], ["Ba", "1c", "2/3", "1/3", 0.3537], ["Ba", "1c", "2/3", "1/3", 0.8611], ["Ti", "1a", 0, 0, 0.4162], ["Ti", "1c", "2/3", "1/3", 0.531], ["Ti", "1c", "2/3", "1/3", 0.6717], ["Nb", "1a", 0, 0, 0.79], ["Nb", "1b", "1/3", "2/3", 0.2929], ["Nb", "1b", "1/3", "2/3", 0.9177], ["Nb", "1c", "2/3", "1/3", 0.1583], ["O", "3d", 0.1661, 0.8339, 0.3559], ["O", "3d", 0.1647, 0.8353, 0.841], ["O", "3d", 0.4918, 0.5082, 0.9666], ["O", "3d", 0.4964, 0.5036, 0.2356], ["O", "3d", 0.5188, 0.4812, 0.5985], ["O", "3d", 0.831, 0.169, 0.1146], ["O", "3d", 0.8336, 0.1664, 0.7221], ["O", "3d", 0.8356, 0.1644, 0.4744]], "relaxed_in": "r²SCAN", "starting_structure": "a calculated one from the Materials Project"}, "values": {"gap_slope_with_pressure_meV_per_GPa": null, "gap_slope_with_log_volume_eV": null, "least_direct_gap_slope_with_log_volume_eV": null, "hydrostatic_bulk_modulus_GPa": 122}, "ground_state": {"method": "r²SCAN", "program": "dft", "energy_above_hull_meV_per_atom": 20, "band_gap_eV": 2.5, "magnetic_order": "none"}, "notes_on_the_results": {"notes": ["With 2% less and more volume (steps of 0.02 in ln V), and the shape and atoms relaxed, the pressure changes by +2.60 and −2.30 GPa, which is a bulk modulus of 122 GPa. Each 1% of volume changes a by 0.30% and c by 0.40%.", "The r²SCAN gap changes by +13 meV when squeezed and by +3 meV when stretched. Those make no single slope. The squeezed side alone gives a dE/d ln V of −0.63 eV and the stretched side 0.15, and neither counts as a result.", "The least direct gap changes by +13 meV when squeezed and by +3 meV when stretched. Those make no single slope. The squeezed side alone gives a dE/d ln V of −0.63 eV and the stretched side 0.15, and neither counts as a result.", "Its elastic constants didn't settle whether the structure is mechanically stable, and these results are for it with its symmetry kept."]}, "run_times": {"this_property": ["r²SCAN relaxation in a fixed cell, 5 runs (39 atoms, 98 k-points): from 42 s (7 steps) to 2.4 min (8 steps) on 16 vCPUs, summing to 8.0 min.", "r²SCAN single point with band energies, 3 runs (39 atoms, 36 k-points, bands at 20 k-points): 22 to 40 s each on 16 vCPUs (Intel Xeon), summing to 90 s.", "Together these used 2.5 vCPU-hours."]}}